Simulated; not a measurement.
{"formula": "C3H3O3N3", "space_group": "C2/c", "property": "Bader charges", "method": {"name": "r²SCAN+rVV10, with Bader's analysis of the density", "program": "our DFT code", "known_error": "In our tests on over 100 crystals, our DFT code's and VASP's mean charges of an element differed by 0.01 e in the median, and by about 0.3 e at most, in perchlorates, where our DFT code's match a calculation with all the electrons."}, "notes": ["A Bader charge is not an oxidation state: in a salt it's usually smaller, and in an alloy it also counts how the atoms share the space.", "Our own script averages the atoms' charges, and gives any maximum of the density on a bond between two like atoms of a non-metal or metalloid to those atoms.", "The remaining notes are on the crystal's structure and ground state.", "In a crystal of molecules, the gap in r²SCAN+rVV10 was typically 35 to 45% narrower than by G₀W₀ in our tests."], "values": {"mean_charges_e": {"C": 2.04, "H": 0.55, "O": -1.25, "N": -1.34}, "mean_basin_volumes_Å3": {"C": 3.8, "H": 2.2, "O": 17.7, "N": 14.0}}, "structure": {"cell": {"a": 7.588, "b": 6.718, "c": 8.958, "beta": 89.24}, "sites": [["C", "4e", 0, 0.0841, 0.25], ["C", "8f", 0.1001, 0.397, 0.3545], ["H", "4e", 0, 0.6438, 0.25], ["H", "8f", 0.17, 0.1178, 0.4273], ["O", "4e", 0, 0.9026, 0.25], ["O", "8f", 0.1878, 0.4903, 0.4445], ["N", "4e", 0, 0.4913, 0.25], ["N", "8f", 0.095, 0.1934, 0.3501]], "relaxed_in": "r²SCAN+rVV10", "starting_structure": "a measured one from the Crystallography Open Database"}, "ground_state": {"method": "r²SCAN+rVV10", "program": "our DFT code", "energy_above_hull_meV_per_atom": 0, "magnetic_order": "none"}, "notes_on_the_results": {"notes": ["The remaining notes are on the crystal's structure and ground state.", "Its volume ends 6% smaller than in the measured structure from which it began. The calculation leaves out thermal and zero-point expansion."]}, "run_times": {"this_property": ["Our DFT code, r²SCAN+rVV10 single point with Bader charges (24 atoms, 192 k-points): 13 s on 16 vCPUs (AMD EPYC)."]}}